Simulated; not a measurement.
{"formula": "Rb2Zn2Te3", "space_group": "C2/m", "property": "orbital make-up of the electronic states", "method": {"name": "r²SCAN+rVV10, with Löwdin's projections of the states", "program": "our DFT code", "known_error": "In our tests on 61 crystals, our DFT code and VASP agreed within 0.05 eV on a centre and 1 point on a share nine times in ten, but another choice of orbitals often changes a share by 10 to 60% of itself, and typically moves a centre by 0.1 eV, or by 0.3 for an early metal's d and 0.7 for a metal's p."}, "notes": ["Our DFT code projects the states on free atoms' orbitals, made orthogonal by Löwdin's method, and our own script averages over energy, so counts and shares are approximate.", "A shell's centre is the mean energy of the middle 80% of its filled states, over all its element's atoms, and its marks are the means around their 10% and 90% points. Its count includes its share of the bonds, so a formally empty shell has one too.", "In our tests against measurement (in arXiv:1505.05245 and arXiv:2007.11150), r²SCAN put the d states of Zn and Cd 1.6 to 3.2 eV too high.", "Energies are from the valence-band top, and states are counted down to −17 eV. A shell may have gaps between its marks, so its centre is a mean and needn't be a level. Weight in a distant band can pull a mark far out, and the centre too.", "The shares of the highest filled and the lowest empty state are means over any states that are degenerate with them. Those within 0.3 eV can differ, since a flatter band nearby can outweigh that state.", "These states are calculated without spin–orbit coupling, which would split Rb 4p and Te 5p.", "The remaining notes are on the crystal's structure and ground state.", "Without spin–orbit coupling, a narrow gap in r²SCAN+rVV10 of a compound of Sb, Te, Hg or Tl can be too wide as well as too narrow."], "caution": "Some of these results are doubtful; see the notes after them.", "values": {"filled_shells": {"Rb 4p": {"electrons_per_atom": 6.0, "centre_eV": -11.66, "lower_mark_eV": -11.9, "upper_mark_eV": -11.4}, "Zn 3d": {"electrons_per_atom": 10.0, "centre_eV": -7.53, "lower_mark_eV": -7.8, "upper_mark_eV": -7.3}, "Te 5s": {"electrons_per_atom": 1.9, "centre_eV": -11.07, "lower_mark_eV": -12.2, "upper_mark_eV": -8.2}, "Te 5p": {"electrons_per_atom": 5.1, "centre_eV": -2.38, "lower_mark_eV": -5.0, "upper_mark_eV": -0.8}}, "shares_within_0.3_eV_of_the_valence_band_top_percent": {"Te 5p": 96, "Zn 3d": 1, "the rest": 4}, "shares_within_0.3_eV_of_the_conduction_band_bottom_percent": {"Te 5p": 27, "Te 5s": 4, "the rest": 69}, "shares_of_the_highest_filled_state_percent": {"Te 5p": 97, "Zn 3d": 1, "the rest": 2}, "shares_of_the_lowest_empty_state_percent": {"Te 5p": 22, "Te 5s": 4, "the rest": 74}}, "structure": {"cell": {"a": 18.778, "b": 4.465, "c": 13.885, "beta": 121.97}, "sites": [["Rb", "4i", 0.1003, 0, 0.4754], ["Rb", "4i", 0.2364, 0, 0.8523], ["Zn", "4i", 0.0804, 0, 0.1418], ["Zn", "4i", 0.4616, 0, 0.1815], ["Te", "4i", 0.0927, 0, 0.9591], ["Te", "4i", 0.3676, 0, 0.7316], ["Te", "4i", 0.4208, 0, 0.3271]], "relaxed_in": "r²SCAN+rVV10", "starting_structure": "a calculated one from the Alexandria database"}, "ground_state": {"method": "r²SCAN+rVV10", "program": "our DFT code", "energy_above_hull_meV_per_atom": 69, "magnetic_order": "none"}, "notes_on_the_results": {"notes": ["The highest energy at which Rb 4p holds most of the states is −11.43 eV, with no empty range between that and the next filled states.", "The rest of the states lies in shells that aren't named, such as most elements' outer s, or in no orbital, as between the atoms. At the conduction-band bottom it is so large that the named shells are a poor description. Most metals' empty p shells aren't projected on, so their neighbours' counts and shares take in part of that weight.", "The remaining notes are on the crystal's structure and ground state.", "The crystal's relaxation moved far from the starting structure."]}, "run_times": {"this_property": ["Our DFT code, r²SCAN+rVV10 single point with density of states (14 atoms, 7×7×7 k-mesh, 13×13×13 k-mesh for the density of states): 6.5 min on 16 vCPUs (Intel Xeon)."]}}